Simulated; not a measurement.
{"formula": "CaNi2Si3", "space_group": "C2/m", "property": "electric field gradients and quadrupole couplings", "method": {"name": "r²SCAN", "program": "our DFT code", "known_error": "In our tests on 74 crystals, 83 quadrupole couplings of various elements lay typically 10% from the measured ones, and within 25% four times in five, though small ones can be far off."}, "notes": ["The gradients are for atoms at rest. Vzz is the tensor's principal value of largest size. A coupling is the size of eQVzz/h, for the isotope's tabulated quadrupole moment Q (Stone, IAEA, INDC(NDS)-0833, 2021). A site's number counts its element's sites in the structure's order."], "caution": "Some of these results are doubtful; see the notes after them.", "structure": {"cell": {"a": 15.303, "b": 3.84, "c": 9.236, "beta": 105.59}, "sites": [["Ca", "2a", 0, 0, 0], ["Ca", "4i", 0.1509, 0, 0.705], ["Ni", "4i", 0.2036, 0, 0.1016], ["Ni", "4i", 0.3543, 0, 0.5577], ["Ni", "4i", 0.4951, 0, 0.2433], ["Si", "2d", 0, 0.5, 0.5], ["Si", "4i", 0.0513, 0, 0.3595], ["Si", "4i", 0.2206, 0, 0.3704], ["Si", "4i", 0.3502, 0, 0.0581], ["Si", "4i", 0.3628, 0, 0.8088]], "relaxed_in": "r²SCAN", "starting_structure": "a calculated one from the Alexandria database"}, "values": {"sites": {"Ca1": {"Vzz_1e21_V_per_m2": 0.16, "asymmetry": 0.8, "Vzz_axis": "at 68° to its shortest bond (to Ni)", "isotope": "43Ca", "quadrupole_coupling_size_MHz": 0.162, "highest_NQR_line_MHz": 0.032}, "Ca2": {"Vzz_1e21_V_per_m2": -0.89, "asymmetry": 0.94, "Vzz_axis": "along b", "isotope": "43Ca", "quadrupole_coupling_size_MHz": 0.882, "highest_NQR_line_MHz": 0.171}, "Ni1": {"Vzz_1e21_V_per_m2": 3.03, "asymmetry": 0.62, "isotope": "61Ni", "quadrupole_coupling_size_MHz": 11.9, "highest_NQR_line_MHz": 6.31}, "Ni2": {"Vzz_1e21_V_per_m2": -3.71, "asymmetry": 0.46, "isotope": "61Ni", "quadrupole_coupling_size_MHz": 14.5, "highest_NQR_line_MHz": 7.51}, "Ni3": {"Vzz_1e21_V_per_m2": -2.66, "asymmetry": 0.59, "isotope": "61Ni", "quadrupole_coupling_size_MHz": 10.4, "highest_NQR_line_MHz": 5.5}, "Si1": {"Vzz_1e21_V_per_m2": -3.33, "asymmetry": 0.86}, "Si2": {"Vzz_1e21_V_per_m2": 4.68, "asymmetry": 0.06}, "Si3": {"Vzz_1e21_V_per_m2": -2.53, "asymmetry": 0.45}, "Si4": {"Vzz_1e21_V_per_m2": 1.38, "asymmetry": 0.56}, "Si5": {"Vzz_1e21_V_per_m2": -1.99, "asymmetry": 0.98}}}, "ground_state": {"method": "r²SCAN", "program": "our DFT code", "energy_above_hull_meV_per_atom": 54, "magnetic_order": "none"}, "notes_on_the_results": {"notes": ["At Ca1, a coarser mesh of k-points changes the gradient by 7%.", "The gradient at Ni1, Ni2 and Ni3 is less sure than the known error says. In our repeats of gradients over 0.3 × 10²¹ V/m² that passed our other checks, our DFT code's and VASP's sizes differed by over a quarter at 17 of 48 sites of Ni and 12 of 44 of Ir, against 4% of all others.", "At Ni1, Ni2, Ni3, Si1, Si2, Si3, Si4 and Si5, a coarser mesh of k-points may change the gradient by up to a quarter, or by 0.04 × 10²¹ V/m² where it is small.", "Where the asymmetry is near 1, Vzz's sign and axis say little."]}, "run_times": {"this_property": ["Our DFT code, r²SCAN single point with electric field gradients, 2 runs (18 atoms): 23 s (400 k-points) and 41 s (784 k-points) on 16 vCPUs (AMD EPYC)."]}}